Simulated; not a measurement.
{"formula": "BaZnO2", "space_group": "R-3m", "property": "Bader charges", "method": {"name": "r²SCAN, with Bader's analysis of the density", "program": "our DFT code", "known_error": "In our tests on over 100 crystals, our DFT code's and VASP's mean charges of an element differed by 0.01 e in the median, and by about 0.3 e at most, in perchlorates, where our DFT code's match a calculation with all the electrons."}, "notes": ["A Bader charge is not an oxidation state: in a salt it's usually smaller, and in an alloy it also counts how the atoms share the space.", "Our own script averages the atoms' charges, and gives any maximum of the density on a bond between two like atoms of a non-metal or metalloid to those atoms.", "The remaining notes are on the crystal's structure and ground state.", "The gap in r²SCAN is typically 20 to 30% too narrow, by our tests."], "caution": "The crystal's structure or ground state is in some doubt; see the notes after the results.", "structure": {"cell": {"a": 4.107, "c": 18.247}, "sites": [["Ba", "3a", 0, 0, 0], ["Zn", "3b", 0, 0, 0.5], ["O", "6c", 0, 0, 0.4045]], "relaxed_in": "r²SCAN", "starting_structure": "a calculated one from the Alexandria database"}, "values": {"mean_charges_e": {"Ba": 1.6, "Zn": 1.01, "O": -1.31}, "mean_basin_volumes_Å3": {"Ba": 26.0, "Zn": 23.3, "O": 19.8}}, "ground_state": {"method": "r²SCAN", "program": "our DFT code", "energy_above_hull_meV_per_atom": 155, "magnetic_order": "none"}, "notes_on_the_results": {"notes": ["The remaining notes are on the crystal's structure and ground state.", "The crystal lies 155 meV per atom above another structure of this formula, a measured one (COD 1540010) in space group P3_121."]}, "run_times": {"this_property": ["Our DFT code, r²SCAN single point with Bader charges (4 atoms, 500 k-points): 5 s on 4 vCPUs (AMD EPYC)."]}}